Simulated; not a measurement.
{"formula": "Ni2FeSe4", "space_group": "C2/m", "property": "electric field gradients and quadrupole couplings", "method": {"name": "r²SCAN", "program": "our DFT code", "known_error": "In our tests on 74 crystals, none a known magnet or with a U, 83 quadrupole couplings lay typically 10% from the measured ones, but small ones can be far off, and in four salts with nearly degenerate d orbitals Fe's Mössbauer splittings were mostly 1.6 to 3 times too large."}, "notes": ["The gradients are for atoms at rest. Vzz is the tensor's principal value of largest size. A coupling is the size of eQVzz/h, for the isotope's tabulated quadrupole moment Q (Stone, IAEA, INDC(NDS)-0833, 2021). A site's number counts its element's sites in the structure's order.", "The gradient at Ni is less sure than the known error says. In our repeats of gradients over 0.3 × 10²¹ V/m² that passed our other checks, our DFT code's and VASP's sizes differed by over a quarter at 17 of 48 sites of Ni and 12 of 44 of Ir, against 4% of all others.", "The gradients are those of the magnetic state, whose order, uneven filling of the orbitals or slight distortion can give a site a gradient or an asymmetry that the structure's symmetry forbids. Where it makes a site's atoms differ, the largest is given. An NQR line leaves out the hyperfine field of that order, which would split it.", "The remaining notes are on the crystal's structure and ground state.", "A real form can lie above another if it is made at high pressure or temperature. DFT can also misrank two forms, as r²SCAN puts rutile above anatase, and hcp Co above bcc.", "A non-collinear magnetic order, of which none was calculated, may be lower.", "Without a U, r²SCAN can turn an insulating sulfide or selenide with moments into a metal, as r²SCAN did GaV₄S₈ in our tests, though most such metals had no gap in HSE06 either.", "r²SCAN can give a metal moments that are too large, or that the real one lacks, and can choose the wrong order."], "caution": "Some of these results are doubtful; see the notes after them.", "values": {"sites": {"Ni": {"Vzz_1e21_V_per_m2": 0.89, "asymmetry": 0.46, "Vzz_axis": "at 56° to its shortest bond (to Se)", "isotope": "61Ni", "quadrupole_coupling_size_MHz": 3.5, "highest_NQR_line_MHz": 1.81}, "Fe": {"Vzz_1e21_V_per_m2": -3.54, "asymmetry": 0.39}, "Se1": {"Vzz_1e21_V_per_m2": -2.13, "asymmetry": 0.96}, "Se2": {"Vzz_1e21_V_per_m2": 3.92, "asymmetry": 0.78}}}, "structure": {"cell": {"a": 12.663, "b": 3.611, "c": 6.262, "beta": 119.21}, "sites": [["Ni", "4i", 0.2586, 0, 0.2729], ["Fe", "2a", 0, 0, 0], ["Se", "4i", 0.1264, 0, 0.4553], ["Se", "4i", 0.3645, 0, 0.0294]], "relaxed_in": "r²SCAN", "starting_structure": "a calculated one from the Alexandria database"}, "ground_state": {"method": "r²SCAN", "program": "our DFT code", "energy_above_hull_meV_per_atom": 48, "magnetic_order": "ferrimagnetic"}, "notes_on_the_results": {"notes": ["By Löwdin's projections, Ni's d orbitals hold 8.66 electrons, and dxy + dx²−y² − (dxz + dyz)/2 − dz² is 0.00, with z along the axis of Vzz. These counts move charge from anions to cations, so they compare only between sites with like neighbours, and to about 0.03 electron. A positive imbalance makes Vzz more positive, but uneven p orbitals, which aren't counted, often outweigh it.", "At Fe, Se1 and Se2, a coarser mesh of k-points may change the gradient by up to a quarter, or by 0.04 × 10²¹ V/m² where it is small.", "Where the asymmetry is near 1, Vzz's sign and axis say little.", "The remaining notes are on the crystal's structure and ground state.", "The crystal's relaxation moved far from the starting structure.", "The crystal's relaxation began in space group P-1 with 7 atoms in the primitive cell, and ended within 0.03 Å of the higher symmetry of space group C2/m.", "Another structure of this formula, one built by analogy in space group Fd-3m, lies 44 meV per atom below the crystal."]}, "run_times": {"this_property": ["Our DFT code, r²SCAN single point with electric field gradients, 2 runs (7 atoms, spin-polarised): 3.9 min (1,500 k-points) and 9.9 min (3,458 k-points) on 16 vCPUs (Intel Xeon).", "Our DFT code, r²SCAN single point (7 atoms, 768 k-points, spin-polarised): 44 s on 16 vCPUs (AMD EPYC).", "Together these used 3.9 vCPU-hours."]}}